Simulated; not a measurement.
{"fragment": "cyclo[CH(SiH3)CHCHCHCH]", "formula": "SiC5H8", "face": "IrSi(011)", "about": "Part of a network of reactions for the thermal atomic layer deposition of IrSi on itself. The slab was cut from the crystal at rev-vdW-DF2's lattice (a = 5.556, b = 3.295, c = 6.265 Å), and is 7.4 Å thick, with its lowest 50% of atoms held and Si outermost. In rev-vdW-DF2 it had the lowest surface energy, by only 1 to 3%, of 38 endings of 9 low-index faces that aren't polar, each in its smallest cell, at chemical potentials midway between those of the film's equilibria with its two neighbouring solids. In rev-vdW-DF2's tests of this slab with Cl, CO and an adatom, a finer k-mesh than the energies' moved an energy of adsorption by up to 0.03 eV (1.6%), and more held layers by 0.07 eV (4.1%), where the percentages are of those energies' mean size.", "method": "Plane-wave PAW DFT. rev-vdW-DF2 made the structures and vibrations, from starts that learned potentials proposed, and r²SCAN+rVV10, optB88-vdW and RPBE are single points on those structures. optB88-vdW is close kin to rev-vdW-DF2, so their agreement shows little, and RPBE has no dispersion, so it binds large fragments too weakly. A star marks what is adsorbed. Each fragment is alone in its cell on a clean face, where a film that grows is crowded and rough. Energies are electronic, with no zero-point energy unless they say so. The slab is Ir48Si48, with its lowest 48 atoms held, in a cell of 1.57 nm² by 25 Å, with a dipole correction. Its k-mesh is 2×2 shifted for structures and 2×2 shifted for energies, which are extrapolated from a Gaussian smearing of 0.2 eV. Each energy had a search for lower electronic states. rev-vdW-DF2's also tested for a magnet, and the other methods have spin only where it found one. Free molecules and solids were relaxed in rev-vdW-DF2 too, in cells and meshes of their own, and each method has one cutoff for them and the slab. Atoms count as bonded within 1.22 times the sum of their covalent radii plus 0.1 Å, and hollows of different stacking aren't told apart. Wavenumbers are with the slab held still, so by the reduced mass the stretch of a bond to one of its atoms is too low, by up to about half where that atom is much the lighter.", "search": "The learned potential PET-MAD relaxed 112 starts, which were made by bringing the free molecule down onto the face, so a form that lies behind a barrier isn't among them. It then tried 96 changes to the lowest. Another learned potential relaxed 144 more starts. DFT relaxed 5 of the proposed structures.", "known_errors": ["Against 9 binding energies of H, O and small molecules on Ru, Rh and Ir, derived from measurements, the mean absolute error was 0.33 eV (29% of the mean size) in rev-vdW-DF2, 0.49 (43%) in r²SCAN+rVV10, 0.33 (29%) in optB88-vdW and 0.29 (25%) in RPBE. In rev-vdW-DF2, all of them were too strong. RPBE's error is mostly that of NH₃ and two alkanes, which it binds too weakly or not at all. In rev-vdW-DF2, 7 differences between them of over 0.2 eV (0.61 on average) were 25% off, and 100% had the right sign. So rev-vdW-DF2 missed our pass mark (0.2 eV and 25%, with differences under 50% off and 85% right in sign). Trends between faces are barely tested. No measured case had a halogen, a precursor or a large ligand, or was on Mo or a compound.", "A random 75 early fragments were searched again, about three times as hard and from another seed. In rev-vdW-DF2 that found a state over 0.1 eV lower (3% of a mean formation energy) in 6 of them, by at most 0.8 eV. The larger ones among them had had about 50 to 65 starts on PET-MAD, where later ones have 112."], "first_starts_that_became_something_else_on_PET-MAD": {"cyclo[CH(SiH2)CHCHCHCH]* + H*": 22, "cyclo[CH(SiH)CHCHCHCH]* + 2 H*": 4, "(Cp)* + SiH2* + H*": 1}, "adsorption_energy_eV": {"reaction": "cyclo[CH(SiH3)CHCHCHCH](g) → cyclo[CH(SiH3)CHCHCHCH]*", "rev-vdW-DF2": -1.7, "r²SCAN+rVV10": -2.06, "optB88-vdW": -1.57, "RPBE": -0.45, "range": "1.61 eV, 111% of their mean size (0.49 eV without RPBE)", "signs": "agree"}, "formation_energy_eV": {"reaction": "SiH4(g) + 5 CH4(g) → cyclo[CH(SiH3)CHCHCHCH]* + 8 H2(g)", "rev-vdW-DF2": 4.29, "r²SCAN+rVV10": 4.7, "optB88-vdW": 4.39, "RPBE": 6.23, "range": "1.94 eV, 40% of their mean size (0.41 eV without RPBE)", "signs": "agree"}, "desorption": {"about": "Whole, by detailed balance with an ideal gas, assuming that every collision sticks with no barrier, on 15 sites a nm². It may react sooner. The adsorbate's atoms vibrate harmonically on a rigid slab, with imaginary modes and those under 50 cm⁻¹ raised to that, which understates the entropy of what is loosely bound.", "°C": [200, 300, 400], "rev-vdW-DF2_zero_point_change_on_adsorbing_eV": 0.03, "free_energy_of_adsorption_at_10_Pa_eV": {"rev-vdW-DF2": [-0.24, 0.05, 0.35], "r²SCAN+rVV10": [-0.61, -0.31, -0.02], "optB88-vdW": [-0.12, 0.18, 0.48]}, "log10_rate_constant_per_s": {"rev-vdW-DF2": [1.3, 4.3, 6.4], "r²SCAN+rVV10": [-2.6, 1.1, 3.7], "optB88-vdW": [2.7, 5.5, 7.4], "range": [5.3, 4.4, 3.7]}, "unbound_at_this_structure_or_too_weakly_bound_for_a_rate_in": ["RPBE"]}, "in_rev-vdW-DF2": {"bonded": "C to 1 Si (×2); C to 1 Ir (×2)", "bonds_to_the_slab_Å": {"C7–Si(s)": [1.92], "C9–Ir(s)": [2.34], "C11–Ir(s)": [2.47], "C13–Si(s)": [1.94]}, "own_bonds_Å": {"Si1–H2": 1.49, "Si1–H3": 1.49, "Si1–H4": 1.49, "Si1–C5": 1.89, "C5–C7": 1.56, "C7–C9": 1.52, "C9–C11": 1.4, "C5–C13": 1.56, "C11–C13": 1.5}, "bader_charge_e": -1.11, "bader_charges_e": {"Si1": 2.65, "C5": -0.64, "C7": -0.6, "C9": -0.09, "C11": -0.1, "C13": -0.57}, "work_function_eV": {"clean": 4.95, "with_it": 4.71}, "d_band_centre_of_the_bonded_atoms_when_clean_eV": -2.14, "largest_move_of_a_slab_atom_Å": 0.22, "wavenumbers_cm-1": "57 89 137 159 170 209 228 266 385 522 575 586 675 735 745 770 789 865 882 897 909 921 926 933 980 1002 1058 1064 1132 1169 1209 1227 1287 1398 2146 2155 2159 2915 2952 2971 3078 3101", "poses_and_their_eV_above_it_on_the_structures_mesh": [["C to 1 Si (×2); C to 1 Ir (×2)", 0.0], ["C to 1 Si (×2); C to 1 Ir (×2)", 0.06], ["C to 1 Ir (×2); C to 1 Si (×2)", 0.37]], "structure_Å": "Si1 0.00 0.00 4.38; H2 -1.31 0.45 4.93; H3 1.06 0.97 4.80; H4 0.31 -1.36 4.92; C5 -0.10 -0.06 2.49; H6 0.88 -0.39 2.10; C7 -0.49 1.35 1.93; H8 -0.28 2.19 2.63; C9 -1.96 1.22 1.58; H10 -2.63 2.07 1.61; C11 -2.39 -0.11 1.71; H12 -3.44 -0.41 1.76; C13 -1.24 -1.02 2.04; H14 -1.49 -1.83 2.75; Si(s) 0.15 1.67 0.16; Ir(s) -2.01 0.52 -0.65; Si(s) -1.11 -1.64 0.21"}, "doubts": ["Some of these results are doubtful; see the notes after them."], "notes_on_the_results": {"doubts": ["In DFT 1 of its 5 starts didn't stay whole, and the lowest of those became cyclo[CH(SiH2)CHCHCHCH]* + H*, so this minimum may be a high and short-lived one, whose energy is no guide to how strongly the face binds it."]}, "run_times": ["a search for a fragment's poses with the learned potential PET-MAD (110 atoms): 973 s on 16 vCPUs (AMD EPYC).", "relaxations with a learned potential, and not DFT (110 atoms): 34 s on one shared H100.", "rev-vdW-DF2 relaxation of a slab, 6 runs (96 to 110 atoms): 55 to 1,752 s each on 16 vCPUs (AMD EPYC, Intel Xeon).", "rev-vdW-DF2 single point on a slab, with a search for lower electronic states, 3 runs (96 to 110 atoms): 29 to 276 s each on 16 vCPUs (AMD EPYC).", "r²SCAN+rVV10 single point on a slab, with a search for lower electronic states, 2 runs (96 to 110 atoms): 116 to 145 s each on 16 vCPUs (AMD EPYC).", "optB88-vdW single point on a slab, with a search for lower electronic states, 2 runs (96 to 110 atoms): 31 to 42 s each on 16 vCPUs (AMD EPYC).", "RPBE single point on a slab, with a search for lower electronic states, 2 runs (96 to 110 atoms): 21 to 77 s each on 16 vCPUs (AMD EPYC, Intel Xeon).", "rev-vdW-DF2 force constants of an adsorbate by finite differences in the DFT code, 3 runs (110 atoms): 431 to 1,649 s each on 16 vCPUs (AMD EPYC, Intel Xeon)."]}